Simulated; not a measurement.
{"material": "amorphous SiO₂/largely crystalline HfO₂ with an oxide layer of 50% Al and 50% Ga", "family": "dipole layers between amorphous silica and largely crystalline hafnia", "design": {"dopant": "Ga", "codopant": "Al", "share": 50}, "added_cations_1e14_per_cm2": {"Al": 3.63, "Ga": 3.63}, "method": "Learned potentials made this structure. NEP89 quenched the two films, and PET-MAD relaxed them, and then, with every mass set to 25 u, melted the middle of the stack at 5000 K, held it at 3200 K for 4.5 ps, cooled it to 1400 K in 9 ps and then to 100 K, and relaxed it. r²SCAN at 500 eV (PAW, Γ point, dipole correction) then relaxed it for up to 12 steps, towards 0.12 eV/Å. Atoms tagged 0 stayed where the potentials put them, and those tagged 2 moved as one body. The undoped stacks' and crystalline oxides' values were calculated beforehand in the DFT code, with the same PAW files. A threshold shift is the vacuum step of a blank, which is the same stack with a layer of HfO₂, less this stack's.", "check_against_measurements": "This method missed its check: for six elements, differences between mean shifts were 0.32 V off, where 0.25 was allowed and predicting no change gives 0.44. That supports a large change's direction, and not its size. The other quantities are unchecked. Measured with Al alone, in other stacks: +40 mV for each 10¹⁴/cm² (Suarez-Segovia et al., IEEE Electron Device Letters), and +0.12 V for 0.56 nm of its oxide (Zheng et al., IEEE Transactions on Electron Devices, 2022). No measured shift was compared for Ga.", "limits": "There is no silicon channel, gate metal or fixed charge, and the layer was put at the interface by hand. The potentials have no explicit long-range electrostatics. PET-MAD's energies favour large dipoles more than r²SCAN's do, so it probably exaggerates differences between layers. The slab's free faces can set its gap. The melt's height is fixed by an assumed volume for each oxide, which the added thickness mostly repeats.", "note": "This is one small glass. Its step scatters from glass to glass by 0.6 to 1.2 V, depending on the layer, so only the mean of many is a prediction. A state's shares are as the DFT code divides it among the atoms, and another division would give other shares.", "zero_of_the_shifts": "The blank only adds HfO₂ to HfO₂, which should shift nothing, yet its vacuum step lies 0.26 ± 0.05 V from that of the stack with no layer, for an unknown cause. So the zero of these shifts is unsure by about that much, and those from the blank were mostly more negative than the measured ones.", "threshold_shift_of_all_cells_V": {"mean": 0.173, "standard_error": 0.076, "cells": 128, "mean_from_the_stack_with_no_layer": 0.437}, "r2SCAN": {"vacuum_step_hafnia_less_silica_eV": -2.108, "slab_gap_eV": 3.42, "highest_filled_state_shares": {"O": 0.95, "Si": 0.02, "Hf": 0.02, "Ga": 0.0, "Al": 0.01}, "lowest_empty_state_shares": {"O": 0.47, "Si": 0.0, "Hf": 0.38, "Ga": 0.14, "Al": 0.0}, "threshold_shift_V": 0.279, "largest_force_left_eV_per_angstrom": 0.08, "dopants": {"Al": {"effective_coordination_number": 4.13, "oxygen_bond_angstrom": 1.774, "share_of_its_oxygens_on_Si": 0.5, "share_of_its_oxygens_on_Hf": 0.36}, "Ga": {"effective_coordination_number": 3.72, "oxygen_bond_angstrom": 1.847, "share_of_its_oxygens_on_Si": 0.38, "share_of_its_oxygens_on_Hf": 0.56}}, "Si_O_Si_bridges": 41, "oxygens_on_one_Si": 14, "O_O_bonds": 0}, "structure_from_the_learned_potentials": {"cell_angstrom": [10.5, 10.5, 29.0], "elements": "O O Si O O Si O O O O Si Si O Si O O Si Si Si O Si O O O Si Si O O O O Si Si O O O O Si O O O O O Si O Si Si O Si O O O O Si O O O O O O O O Si O Si Si Si O O Si O O O O O Hf O O O O O O Hf Hf Hf Hf O Hf Hf O O O O O O O Hf O Hf O O O O O O Hf O Hf Hf O O Hf O Hf O O O O O Hf Hf Hf O O Hf O O O Hf O O O Hf Hf O O Hf O O O O Hf Hf O O Ga O Ga O Al Ga O O Al O O Al O Al O O O Ga O O", "tags": "10011100110111100111001010010100011010000001010000110001011001111111010121122121211112211111222221211221122211222122111111112222111221221211222211111111111111111111", "positions_angstrom": [[0.569, 6.904, 9.862], [4.109, 6.675, 7.605], [1.584, 4.051, 8.129], [0.585, 9.502, 10.675], [7.506, 5.534, 11.055], [0.935, 5.603, 10.71], [2.352, 7.379, 5.852], [8.678, 5.124, 7.746], [4.414, 2.049, 10.37], [8.83, 3.498, 9.843], [1.629, 8.667, 6.573], [8.658, 4.373, 11.216], [0.721, 0.591, 16.338], [1.362, 8.335, 9.796], [7.37, 9.09, 12.672], [1.655, 8.47, 8.199], [7.398, 9.168, 8.662], [3.769, 8.928, 11.363], [7.225, 5.832, 14.987], [2.092, 5.83, 11.768], [3.836, 0.393, 6.43], [2.869, 3.189, 7.661], [4.326, 10.007, 10.275], [0.127, 3.354, 7.964], [3.341, 5.038, 12.415], [7.943, 5.652, 6.382], [7.91, 9.407, 5.562], [0.398, 10.103, 13.455], [6.96, 10.434, 7.741], [2.851, 9.768, 12.366], [5.672, 6.67, 8.025], [6.789, 10.482, 6.121], [5.194, 10.15, 5.88], [2.156, 1.268, 9.688], [3.235, 5.361, 13.977], [5.534, 3.272, 6.787], [0.164, 0.109, 11.848], [0.074, 8.82, 6.085], [6.182, 8.06, 8.721], [6.534, 6.389, 6.694], [7.602, 4.289, 5.509], [2.514, 9.981, 6.178], [3.943, 3.288, 6.431], [6.624, 0.839, 11.302], [9.007, 8.393, 6.287], [7.682, 10.154, 11.556], [3.984, 0.674, 8.036], [2.973, 6.073, 6.599], [8.116, 2.613, 7.412], [3.692, 1.853, 5.676], [10.096, 5.11, 11.384], [1.607, 4.274, 9.812], [9.042, 3.619, 8.26], [3.614, 4.779, 5.777], [7.008, 1.477, 5.476], [4.661, 5.25, 11.472], [8.846, 6.849, 5.735], [2.793, 8.015, 10.44], [0.255, 4.12, 14.114], [8.65, 8.45, 7.886], [5.913, 5.393, 8.993], [3.701, 0.817, 9.586], [8.604, 3.462, 12.538], [9.214, 3.534, 14.053], [5.648, 2.079, 11.451], [6.03, 4.978, 10.603], [9.09, 0.367, 11.842], [6.362, 3.413, 10.875], [7.038, 2.917, 6.246], [7.89, 9.468, 10.11], [1.665, 5.462, 7.35], [5.113, 2.119, 12.959], [0.475, 6.035, 23.517], [9.184, 2.059, 14.704], [2.958, 4.227, 19.381], [8.115, 7.776, 21.509], [5.395, 0.781, 21.704], [2.184, 8.543, 15.017], [8.159, 2.524, 23.463], [0.894, 0.428, 18.9], [0.47, 2.535, 23.522], [7.26, 8.825, 16.177], [2.701, 7.57, 19.392], [10.377, 6.153, 18.089], [5.251, 5.96, 17.746], [0.468, 9.538, 23.524], [6.867, 4.275, 23.09], [7.806, 7.764, 19.442], [1.509, 5.883, 19.277], [2.871, 3.383, 12.344], [1.194, 8.206, 18.047], [9.35, 2.514, 19.892], [8.115, 4.273, 21.505], [8.159, 9.521, 23.469], [5.394, 4.28, 21.7], [1.617, 7.786, 23.095], [0.144, 0.783, 21.706], [2.767, 1.019, 19.288], [2.865, 7.792, 21.508], [1.568, 2.805, 19.285], [9.177, 9.491, 19.715], [8.115, 0.772, 21.51], [5.394, 7.784, 21.702], [3.279, 1.033, 17.441], [1.814, 4.504, 15.213], [0.142, 7.785, 21.708], [4.279, 2.531, 21.99], [6.866, 7.776, 23.093], [4.028, 2.554, 19.908], [9.121, 7.783, 17.877], [1.615, 0.785, 23.098], [8.164, 6.02, 23.464], [9.53, 2.53, 21.992], [6.807, 5.747, 19.089], [5.718, 2.529, 23.517], [2.91, 9.537, 23.468], [3.84, 4.574, 17.693], [1.217, 3.077, 16.62], [8.028, 4.128, 19.427], [10.181, 9.71, 17.796], [0.02, 2.326, 18.082], [5.894, 8.829, 14.883], [6.257, 7.914, 17.892], [7.677, 0.783, 19.341], [2.866, 4.284, 21.504], [2.916, 6.036, 23.459], [2.913, 2.539, 23.466], [9.532, 6.03, 21.991], [3.672, 7.409, 17.587], [1.202, 6.041, 16.442], [4.068, 6.114, 19.857], [9.528, 9.532, 21.995], [6.864, 0.776, 23.095], [3.787, 9.51, 19.578], [5.722, 6.029, 23.514], [4.282, 6.032, 21.986], [9.256, 6.126, 19.873], [0.144, 4.28, 21.706], [9.027, 0.954, 17.87], [6.847, 2.597, 19.205], [1.62, 4.283, 23.093], [4.278, 9.533, 21.993], [5.717, 9.529, 23.521], [2.865, 0.79, 21.511], [1.935, 2.537, 10.945], [0.762, 1.606, 11.905], [5.391, 9.483, 18.574], [3.212, 3.043, 15.202], [6.124, 8.038, 13.298], [9.975, 0.466, 14.909], [9.086, 9.69, 15.915], [6.589, 10.48, 17.616], [2.322, 1.624, 16.084], [6.098, 5.424, 16.119], [8.02, 7.076, 15.662], [3.581, 2.236, 13.702], [6.541, 6.359, 13.64], [2.144, 9.808, 13.907], [2.709, 0.867, 14.456], [6.631, 9.477, 19.973], [4.864, 8.068, 12.105], [2.211, 7.625, 16.454], [9.532, 4.291, 17.96], [8.242, 4.565, 14.849]]}, "structure_after_r2SCAN": {"cell_angstrom": [10.5, 10.5, 29.0], "elements": "O O Si O O Si O O O O Si Si O Si O O Si Si Si O Si O O O Si Si O O O O Si Si O O O O Si O O O O O Si O Si Si O Si O O O O Si O O O O O O O O Si O Si Si Si O O Si O O O O O Hf O O O O O O Hf Hf Hf Hf O Hf Hf O O O O O O O Hf O Hf O O O O O O Hf O Hf Hf O O Hf O Hf O O O O O Hf Hf Hf O O Hf O O O Hf O O O Hf Hf O O Hf O O O O Hf Hf O O Ga O Ga O Al Ga O O Al O O Al O Al O O O Ga O O", "tags": "10011100110111100111001010010100011010000001010000110001011001111111010121122121211112211111222221211221122211222122111111112222111221221211222211111111111111111111", "positions_angstrom": [[0.648, 6.932, 9.884], [4.109, 6.675, 7.605], [1.584, 4.051, 8.129], [0.69, 9.536, 10.663], [7.576, 5.585, 11.025], [1.007, 5.617, 10.705], [2.352, 7.379, 5.852], [8.678, 5.124, 7.746], [4.547, 2.022, 10.394], [8.874, 3.515, 9.852], [1.629, 8.667, 6.573], [8.722, 4.418, 11.206], [0.987, 0.552, 16.182], [1.445, 8.354, 9.8], [7.497, 9.098, 12.682], [1.655, 8.47, 8.199], [7.398, 9.168, 8.662], [3.891, 8.965, 11.342], [7.403, 5.939, 15.022], [2.181, 5.851, 11.74], [3.836, 0.393, 6.43], [2.869, 3.189, 7.661], [4.492, 9.982, 10.22], [0.127, 3.354, 7.964], [3.437, 5.095, 12.406], [7.943, 5.652, 6.382], [7.91, 9.407, 5.562], [0.585, 10.153, 13.417], [6.96, 10.434, 7.741], [3.012, 9.901, 12.299], [5.672, 6.67, 8.025], [6.789, 10.482, 6.121], [5.194, 10.15, 5.88], [2.279, 1.262, 9.759], [3.33, 5.457, 13.96], [5.534, 3.272, 6.787], [0.294, 0.152, 11.819], [0.074, 8.82, 6.085], [6.182, 8.06, 8.721], [6.534, 6.389, 6.694], [7.602, 4.289, 5.509], [2.514, 9.981, 6.178], [3.943, 3.288, 6.431], [6.759, 0.879, 11.374], [9.007, 8.393, 6.287], [7.792, 10.165, 11.559], [3.984, 0.674, 8.036], [2.973, 6.073, 6.599], [8.116, 2.613, 7.412], [3.692, 1.853, 5.676], [10.166, 5.138, 11.374], [1.652, 4.281, 9.807], [9.042, 3.619, 8.26], [3.614, 4.779, 5.777], [7.008, 1.477, 5.476], [4.763, 5.302, 11.488], [8.846, 6.849, 5.735], [2.883, 8.054, 10.446], [0.374, 4.281, 14.103], [8.65, 8.45, 7.886], [5.913, 5.393, 8.993], [3.818, 0.808, 9.602], [8.674, 3.553, 12.563], [9.35, 3.649, 14.047], [5.781, 2.118, 11.467], [6.104, 5.011, 10.59], [9.214, 0.349, 11.84], [6.457, 3.452, 10.855], [7.038, 2.917, 6.246], [7.909, 9.49, 10.104], [1.665, 5.462, 7.35], [5.272, 2.24, 12.98], [0.635, 6.394, 23.487], [9.388, 2.17, 14.681], [3.109, 4.583, 19.362], [8.275, 8.136, 21.478], [5.555, 1.14, 21.673], [2.476, 8.564, 14.868], [8.32, 2.884, 23.432], [1.059, 0.794, 18.813], [0.63, 2.894, 23.492], [7.459, 8.958, 16.142], [2.867, 7.911, 19.346], [10.531, 6.505, 18.068], [5.404, 6.265, 17.748], [0.628, 9.897, 23.493], [7.027, 4.635, 23.06], [7.966, 8.121, 19.428], [1.661, 6.238, 19.273], [2.987, 3.438, 12.348], [1.356, 8.487, 17.965], [9.507, 2.877, 19.889], [8.275, 4.633, 21.474], [8.32, 9.88, 23.438], [5.554, 4.64, 21.67], [1.777, 8.146, 23.064], [0.305, 1.142, 21.676], [2.926, 1.37, 19.256], [3.025, 8.151, 21.477], [1.737, 3.162, 19.25], [9.339, 9.845, 19.688], [8.275, 1.132, 21.48], [5.554, 8.143, 21.672], [3.464, 1.252, 17.428], [1.929, 4.641, 15.212], [0.303, 8.145, 21.677], [4.439, 2.891, 21.959], [7.026, 8.136, 23.062], [4.188, 2.914, 19.871], [9.252, 8.13, 17.844], [1.775, 1.145, 23.067], [8.324, 6.38, 23.433], [9.69, 2.889, 21.961], [6.949, 6.081, 19.114], [5.878, 2.888, 23.487], [3.071, 9.896, 23.437], [3.944, 4.92, 17.652], [1.296, 3.15, 16.553], [8.164, 4.472, 19.398], [10.37, 10.032, 17.695], [0.139, 2.695, 18.123], [6.051, 8.873, 14.901], [6.402, 8.21, 17.888], [7.861, 1.084, 19.271], [3.026, 4.643, 21.474], [3.076, 6.395, 23.428], [3.073, 2.898, 23.435], [9.692, 6.389, 21.96], [3.836, 7.715, 17.553], [1.358, 6.223, 16.444], [4.232, 6.463, 19.823], [9.688, 9.892, 21.964], [7.024, 1.135, 23.064], [3.961, 9.847, 19.552], [5.882, 6.389, 23.484], [4.443, 6.392, 21.955], [9.417, 6.487, 19.846], [0.304, 4.64, 21.676], [9.233, 1.28, 17.8], [7.038, 2.91, 19.16], [1.78, 4.642, 23.062], [4.438, 9.892, 21.962], [5.877, 9.888, 23.49], [3.026, 1.149, 21.48], [2.047, 2.569, 10.961], [0.829, 1.674, 11.897], [5.555, 9.82, 18.521], [3.318, 3.164, 15.194], [6.236, 8.073, 13.306], [10.173, 0.58, 14.809], [9.226, 9.906, 15.868], [6.815, 10.751, 17.57], [2.466, 1.72, 16.042], [6.287, 5.61, 16.189], [8.23, 7.19, 15.672], [3.743, 2.354, 13.708], [6.7, 6.419, 13.672], [2.341, 9.91, 13.859], [2.922, 0.955, 14.433], [6.777, 9.827, 19.948], [4.949, 8.1, 12.139], [2.379, 7.809, 16.393], [9.692, 4.642, 17.953], [8.383, 4.643, 14.901]]}, "run_times": ["melt and quench of 2 cells with the learned potential PET-MAD, 64 runs (164 atoms): 2,013 to 5,082 s each on 4 vCPUs (AMD EPYC, Intel Xeon).", "r²SCAN relaxation, 128 runs (164 atoms): 107 to 628 s each on 16 vCPUs (AMD EPYC, Intel Xeon).", "HSE06 single point, 4 runs (164 atoms): 346 to 918 s each on 16 vCPUs (AMD EPYC, Intel Xeon)."]}